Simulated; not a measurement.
{"material": "amorphous Sm₀.₈Zr₀.₂O₁.₁₆N₀.₂₉ on 4H-SiC", "family": "amorphous insulators on GaN and silicon carbide", "design": {"channel": "4H-SiC", "host": "Sm", "guest": "Zr", "share": 0.2, "nitrogen": 0.2}, "what": "one cell of amorphous Sm₀.₈Zr₀.₂O₁.₁₆N₀.₂₉", "formula": "Sm32Zr8N12O46", "method": "Quenched from the melt with the learned potential PET-MAD, which also gave the vibrations, and relaxed with its cell in r²SCAN (our DFT code). The gap with vibrations is from one snapshot, so its difference from the gap at rest is noisy. A gap is at Γ. It passes over one filled level for every 20 anions, and up to as many empty ones that are spread over fewer than ten atoms. The optical permittivity is from r²SCAN in VASP.", "check_against_measurements": {"summary": "Barriers for holes were compared with 18 photoemission values from three groups, mostly of simple oxides on GaN. A change of insulator within one group's values was 0.63 eV off, against 1.03 eV for predicting no change, but among the metal oxides alone it was hardly better than predicting no change. Barriers for electrons failed the same check (1.6 eV off, no better than no change), and oxynitrides, the interface's own dipole and the other properties are unchecked.", "properties": {"barrier for holes": {"bar": "missed, with an error in a change of 0.63 eV, where 0.5 was allowed and predicting no change gives 1.03", "least_change_taken_as_resolved": "0.65 eV"}}, "failed": {"barrier for electrons": "an error in a change of 1.63 eV, against a bar of 0.50 and 1.60 for predicting no change"}}, "known_limit": "Against 12 measured cases on GaN and SiC, ten of this method's conduction edges were within about 0.8 eV, as often high as low. MgO's was about 3 eV too low, and that of an oxide of Al and Ti 1.5 eV too high. So a change in the barrier for electrons between insulators was no better than predicting none. Where our DFT code holds a lanthanide's 4f shell in the core, it uses pslibrary's PAW files with an added f projector. That projector was set by agreement with VASP, so a repeat in VASP isn't wholly independent.", "caveats": ["The learned potential treated Sm as Y. DFT has Sm with its 4f shell in the core, so the edges leave out any 4f levels.", "By our own rule, a cell is partly crystallised if its cations' strongest Bragg peak is over half a perfect crystal's. Glassy ones have 0.15 to 0.4 of it, and some lie between.", "The hybrid's gaps of these glasses can miss those of real films by about 2 eV either way. Silica's is 9.9 eV against a measured 8.9 (Afanas'ev and Stesmans, 2000), and MgO's barriers on GaN are 2.3 eV for holes and 0.1 for electrons, against a measured 1.2 and 2.8 (Supardan and colleagues, 2019)."], "quench_ps": 13.8, "partly_crystallised": true, "density_g_cm3": 6.56, "optical_permittivity_zz": 4.498, "gap_ev": {"r2scan": 2.923, "hse06": 3.723, "dielectric_dependent_pbe0": 4.234, "dielectric_dependent_pbe0_with_vibrations": 4.173}, "cations": {"Sm": {"anions_around": 5.719, "median_bond_angstrom": 2.353}, "Zr": {"anions_around": 5.625, "median_bond_angstrom": 2.17}}, "largest_force_left_ev_angstrom": 0.048, "structure_from_learned_potential": {"lattice_angstrom": [[11.484, 0.0, 0.0], [0.0, 11.484, 0.0], [0.0, 0.0, 11.484]], "sites_fractional": [["O", 0.4349, 0.8639, 0.8349], ["Sm", 0.4808, 0.0202, 0.7016], ["N", 0.7116, 0.7508, 0.8083], ["O", 0.0117, 0.6075, 0.1673], ["Sm", 0.5329, 0.8452, 0.4303], ["Sm", 0.0692, 0.8647, 0.7746], ["N", 0.411, 0.4034, 0.3432], ["Sm", 0.0964, 0.7111, 0.0298], ["O", 0.3546, 0.0799, 0.1023], ["O", 0.3951, 0.8872, 0.5657], ["Sm", 0.7863, 0.9448, 0.7069], ["O", 0.6567, 0.981, 0.3497], ["Zr", 0.824, 0.4885, 0.5067], ["O", 0.3508, 0.118, 0.603], ["N", 0.7244, 0.6099, 0.5824], ["Sm", 0.6235, 0.5312, 0.9239], ["Sm", 0.4537, 0.2547, 0.966], ["Sm", 0.2816, 0.0049, 0.465], ["N", 0.9154, 0.6008, 0.3971], ["Sm", 0.2214, 0.4408, 0.43], ["O", 0.878, 0.1272, 0.3421], ["O", 0.7775, 0.4975, 0.8115], ["Zr", 0.846, 0.6572, 0.7445], ["Sm", 0.3858, 0.4287, 0.6996], ["N", 0.6448, 0.8905, 0.1194], ["O", 0.2389, 0.5381, 0.6106], ["O", 0.7726, 0.2563, 0.8183], ["O", 0.306, 0.3243, 0.5537], ["O", 0.4642, 0.6736, 0.5145], ["Zr", 0.6486, 0.302, 0.6803], ["Zr", 0.6101, 0.7191, 0.1631], ["N", 0.1187, 0.0818, 0.5455], ["Sm", 0.3051, 0.9788, 0.9431], ["N", 0.2191, 0.6236, 0.3523], ["N", 0.1645, 0.0528, 0.8195], ["N", 0.3144, 0.3385, 0.0812], ["O", 0.5852, 0.2075, 0.3383], ["O", 0.9946, 0.6912, 0.8479], ["O", 0.0162, 0.4264, 0.8684], ["Sm", 0.7172, 0.1262, 0.46], ["Sm", 0.8464, 0.5361, 0.2186], ["Sm", 0.5124, 0.0545, 0.22], ["Sm", 0.253, 0.2124, 0.2032], ["O", 0.5355, 0.4016, 0.5699], ["O", 0.5238, 0.6863, 0.0009], ["N", 0.8075, 0.3186, 0.5805], ["Sm", 0.5776, 0.7057, 0.6714], ["O", 0.9497, 0.5149, 0.6511], ["Sm", 0.389, 0.4881, 0.1714], ["Sm", 0.0278, 0.0595, 0.9671], ["O", 0.4031, 0.9161, 0.312], ["O", 0.2127, 0.7416, 0.7396], ["O", 0.7273, 0.6109, 0.0955], ["O", 0.6587, 0.7176, 0.3395], ["O", 0.2687, 0.3203, 0.8065], ["O", 0.2914, 0.7843, 0.0402], ["O", 0.8275, 0.3557, 0.1585], ["Sm", 0.7999, 0.7536, 0.4669], ["Sm", 0.1699, 0.3655, 0.9589], ["O", 0.5466, 0.4286, 0.0746], ["O", 0.86, 0.0555, 0.5676], ["O", 0.6489, 0.8692, 0.581], ["Sm", 0.5456, 0.5358, 0.4171], ["O", 0.6448, 0.0133, 0.8269], ["O", 0.5383, 0.3565, 0.8198], ["Zr", 0.059, 0.6977, 0.3208], ["O", 0.044, 0.2738, 0.6793], ["Sm", 0.9854, 0.2138, 0.5076], ["Zr", 0.4463, 0.2516, 0.4721], ["O", 0.4756, 0.5856, 0.7827], ["Zr", 0.9027, 0.3648, 0.7536], ["O", 0.4595, 0.6581, 0.2418], ["O", 0.089, 0.887, 0.9651], ["O", 0.119, 0.8081, 0.1994], ["Sm", 0.277, 0.7187, 0.5476], ["N", 0.9217, 0.8112, 0.6356], ["Sm", 0.3033, 0.7794, 0.2308], ["O", 0.1615, 0.8405, 0.4497], ["Sm", 0.999, 0.9375, 0.4954], ["O", 0.4131, 0.1074, 0.8563], ["O", 0.9135, 0.8522, 0.3423], ["O", 0.36, 0.1448, 0.3534], ["O", 0.8741, 0.0868, 0.0945], ["O", 0.0919, 0.2991, 0.3434], ["Sm", 0.9549, 0.2328, 0.2061], ["Sm", 0.1125, 0.5638, 0.757], ["Sm", 0.8047, 0.9621, 0.2279], ["Sm", 0.3555, 0.6936, 0.8875], ["O", 0.2121, 0.564, 0.9321], ["Sm", 0.6439, 0.3282, 0.2051], ["O", 0.0978, 0.2109, 0.0782], ["O", 0.8893, 0.0162, 0.8526], ["O", 0.603, 0.1782, 0.0795], ["Zr", 0.1993, 0.1701, 0.6931], ["Sm", 0.6034, 0.8557, 0.928], ["O", 0.7116, 0.4559, 0.3528], ["Sm", 0.7442, 0.1213, 0.9467], ["N", 0.5812, 0.166, 0.5959]]}, "structure_after_r2scan": {"lattice_angstrom": [[11.952, -0.356, -0.036], [-0.356, 11.878, -0.161], [-0.036, -0.161, 11.503]], "sites_fractional": [["O", 0.4362, 0.8591, 0.8362], ["Sm", 0.4816, 0.0193, 0.7032], ["N", 0.7177, 0.7392, 0.8192], ["O", 0.019, 0.6016, 0.1736], ["Sm", 0.5359, 0.8438, 0.4244], ["Sm", 0.0778, 0.8507, 0.7691], ["N", 0.4211, 0.4038, 0.3364], ["Sm", 0.0971, 0.7054, 0.0299], ["O", 0.344, 0.0796, 0.1045], ["O", 0.3997, 0.8874, 0.5602], ["Sm", 0.7928, 0.9479, 0.7071], ["O", 0.646, 0.9943, 0.3536], ["Zr", 0.8271, 0.4917, 0.5061], ["O", 0.3324, 0.101, 0.6284], ["N", 0.7313, 0.6075, 0.5821], ["Sm", 0.6261, 0.5349, 0.9196], ["Sm", 0.4505, 0.2538, 0.9662], ["Sm", 0.2843, 0.0035, 0.4674], ["N", 0.9213, 0.6087, 0.4031], ["Sm", 0.231, 0.4344, 0.4278], ["O", 0.8658, 0.1511, 0.3385], ["O", 0.78, 0.4981, 0.8082], ["Zr", 0.846, 0.6553, 0.7479], ["Sm", 0.3863, 0.4196, 0.6984], ["N", 0.6376, 0.8852, 0.1269], ["O", 0.2457, 0.5263, 0.6106], ["O", 0.7631, 0.2669, 0.8116], ["O", 0.3177, 0.3129, 0.5426], ["O", 0.4682, 0.6729, 0.514], ["Zr", 0.6436, 0.3158, 0.678], ["Zr", 0.6106, 0.7191, 0.1626], ["N", 0.118, 0.0863, 0.5357], ["Sm", 0.2999, 0.9722, 0.9436], ["N", 0.2243, 0.6201, 0.3562], ["N", 0.156, 0.0458, 0.8175], ["N", 0.3113, 0.3353, 0.0792], ["O", 0.5868, 0.2161, 0.3395], ["O", 0.9972, 0.6814, 0.8426], ["O", 0.0102, 0.4217, 0.8683], ["Sm", 0.7162, 0.1409, 0.4683], ["Sm", 0.8446, 0.5487, 0.2144], ["Sm", 0.5046, 0.0625, 0.2262], ["Sm", 0.249, 0.2108, 0.2047], ["O", 0.5397, 0.4094, 0.5668], ["O", 0.5161, 0.68, 0.0085], ["N", 0.8005, 0.3249, 0.5785], ["Sm", 0.5863, 0.6995, 0.6711], ["O", 0.9449, 0.5141, 0.6509], ["Sm", 0.397, 0.4889, 0.1619], ["Sm", 0.0216, 0.0523, 0.9705], ["O", 0.3992, 0.9176, 0.3144], ["O", 0.2156, 0.7307, 0.7404], ["O", 0.7229, 0.6191, 0.0928], ["O", 0.6651, 0.7148, 0.3371], ["O", 0.2671, 0.3056, 0.8035], ["O", 0.2853, 0.7852, 0.0326], ["O", 0.8262, 0.3668, 0.1505], ["Sm", 0.8061, 0.7546, 0.4654], ["Sm", 0.1652, 0.3571, 0.9538], ["O", 0.5475, 0.4279, 0.0734], ["O", 0.8616, 0.0537, 0.559], ["O", 0.6542, 0.8615, 0.5803], ["Sm", 0.5569, 0.5433, 0.414], ["O", 0.6467, 0.0099, 0.8267], ["O", 0.5376, 0.3592, 0.8189], ["Zr", 0.0748, 0.6879, 0.3294], ["O", 0.0369, 0.2739, 0.6839], ["Sm", 0.9885, 0.2135, 0.5038], ["Zr", 0.4567, 0.2676, 0.4567], ["O", 0.4783, 0.5809, 0.7836], ["Zr", 0.8963, 0.3647, 0.7487], ["O", 0.4659, 0.6632, 0.2506], ["O", 0.0778, 0.8795, 0.9668], ["O", 0.1306, 0.7983, 0.2119], ["Sm", 0.2845, 0.7138, 0.549], ["N", 0.9192, 0.8141, 0.6466], ["Sm", 0.3134, 0.7732, 0.2244], ["O", 0.1547, 0.8275, 0.4683], ["Sm", 0.0016, 0.9343, 0.4961], ["O", 0.4181, 0.0964, 0.8649], ["O", 0.9049, 0.8696, 0.3351], ["O", 0.3663, 0.1457, 0.3549], ["O", 0.8672, 0.0969, 0.0954], ["O", 0.0976, 0.2998, 0.3425], ["Sm", 0.9513, 0.2496, 0.2011], ["Sm", 0.1097, 0.5527, 0.7531], ["Sm", 0.7956, 0.9759, 0.2333], ["Sm", 0.3565, 0.6863, 0.884], ["O", 0.2103, 0.556, 0.9326], ["Sm", 0.6469, 0.3332, 0.2022], ["O", 0.0943, 0.2103, 0.0776], ["O", 0.8799, 0.0417, 0.8554], ["O", 0.5951, 0.1804, 0.0798], ["Zr", 0.1914, 0.161, 0.6953], ["Sm", 0.6045, 0.8542, 0.9295], ["O", 0.7199, 0.4611, 0.3542], ["Sm", 0.7413, 0.1358, 0.9444], ["N", 0.5701, 0.1813, 0.5954]]}, "run_times": ["r²SCAN and HSE06 on the channel's crystal in our DFT code (8 atoms): 8 s on 16 vCPUs (Intel Xeon).", "melt, quench and vibrations of the glass with PET-MAD, 6 runs (98 atoms): 1,745 to 1,805 s each on 4 vCPUs (AMD EPYC).", "r²SCAN relaxation of the glass in our DFT code, 6 runs (98 atoms): 233 to 670 s each on 16 vCPUs (Intel Xeon).", "levels of the glass in our DFT code, once with HSE06 and twice with dielectric-dependent PBE0, 6 runs (98 atoms): 422 to 755 s each on 16 vCPUs (Intel Xeon).", "melt and quench of the insulator on the channel with PET-MAD, 10 runs (265 atoms): 437 to 1,484 s each on 16 vCPUs (AMD EPYC, Intel Xeon).", "r²SCAN relaxation of the stack in our DFT code, 10 runs (361 atoms): 215 to 833 s each on 16 vCPUs (Intel Xeon)."]}